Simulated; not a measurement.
{"formula": "AgFeCr4Se8", "space_group": "F-43m", "property": "lattice thermal conductivity", "of": {"temperature_K": 600}, "method": {"name": "the phonons' Boltzmann equation with three-phonon, four-phonon and isotope scattering but none by spins, and wave-like tunnelling between branches, on forces from r²SCAN", "program": "The DFT code, phono3py 4.13 and FourPhonon 1.3, with our own scripts for the force constants", "known_error": "In our test of r²SCAN near 300 K on 44 crystals that are bonded in three dimensions, it lay typically 13% above single crystals' measured values and 50% above polycrystals', and one in ten was off by a factor of 2. None of those was a metal or a magnet, or held hydrogen."}, "notes": ["The crystal is taken as perfectly ordered, and any mixing of its elements on one kind of site, as in a solid solution, would usually lower the conductivity, and greatly if their masses differ widely.", "The conductivity is a mean over directions, for the perfect lattice as it is at 0 K, whether or not that survives to this temperature.", "The force constants were fitted to the forces in 56 randomly displaced supercells, without the long-range forces of Born charges, for which the crystal's gap in r²SCAN is too narrow.", "The forces are those of the ferrimagnetic state that was calculated, at 0 K. Heat that the spins carry is left out, and so is their scattering of phonons. That scattering would lower the lattice's part, above all where the spins are disordered. In our test at 300 K, MnF₂, MnO and MnTe, and NiO and Fe₂O₃ with a U, came out at 0.7 to 1.4 times their measured conductivities, but Cr₂O₃ at 3.4 times.", "The strongest bonds set the cubic forces' share, which says little of a loosely held atom.", "The carriers' medians are weighted by the heat that each mode carries, and that of the free path needn't be the product of the other two. These medians follow whichever modes still carry the heat, so more scattering can raise them.", "Branches are counted from the lowest at each wavevector.", "The phonons' mesh has 729 wavevectors, and a listed mode's share of the heat is that of all its equivalent wavevectors together. The modes nearest Γ also stand for the longer waves that the mesh misses, so their shares, and those of the lowest frequencies, depend on the mesh.", "Tunnelling between branches is in the conductivity, and is left out of the shares of the heat and of the medians.", "An element's sites are numbered in the order in which the structure lists them.", "The heat capacity and the diffusivity too are the vibrations' alone.", "Wavevectors q are in the reciprocal axes of the conventional cell.", "The remaining notes are on the crystal's structure and ground state.", "r²SCAN's large moments can open a gap in a chalcogenide or pnictide of Fe, Co or Ni that is really a metal, as FeSe is, though a real gap may also be over twice as wide.", "r²SCAN can choose the wrong magnetic order, or give one to a crystal that really has none."], "structure": {"cell": {"a": 10.6}, "sites": [["Ag", "4a", 0, 0, 0], ["Fe", "4c", 0.25, 0.25, 0.25], ["Cr", "16e", 0.6268, 0.6268, 0.6268], ["Se", "16e", 0.3826, 0.3826, 0.3826], ["Se", "16e", 0.8614, 0.8614, 0.8614]], "relaxed_in": "r²SCAN", "starting_structure": "a calculated one, made by putting other elements into a structure from the Materials Project or the Crystallography Open Database and relaxing it with the learned potential PET-OMat"}, "values": {"conductivity_W_per_m_K": 2.6, "isotopically_pure_conductivity_W_per_m_K": 2.6, "conductivity_in_100_nm_grains_W_per_m_K": 1.6, "frequency_below_which_heat_is_carried_in_100_nm_grains_cm-1": {"50%": 44, "90%": 122}, "percent_of_heat_by_the_lowest_three_branches_in_100_nm_grains": 74, "lattice_thermal_diffusivity_mm2_per_s": 1.3, "isochoric_heat_capacity_MJ_per_m3_K": 1.92, "heat_carriers": {"median_free_path_nm": 61, "median_speed_km_per_s": 2.1, "median_lifetime_ps": 20, "percent_of_heat_capacity_that_carries_half_the_heat": 0.42}, "frequency_below_which_heat_is_carried_cm-1": {"50%": 30, "90%": 109}, "percent_of_heat_by_frequency_cm-1": {"0 to 20": 19, "20 to 40": 42, "40 to 60": 19, "60 to 80": 6, "80 to 100": 3, "100 to 120": 5, "120 to 140": 4, "over 140": 3}, "percent_of_heat_by_branch": {"1": 25, "2": 31, "3": 29, "4": 1, "5": 1, "6": 1, "7 to 42": 13}, "modes_that_carry_the_most_heat": [{"branch": 3, "at": "q = (1/9, 1/9, 1/9)", "equivalent_wavevectors": 8, "frequency_cm-1": 27, "speed_km_per_s": 4.5, "lifetime_ps": 48, "percent_of_heat": 11.0}, {"branch": 1, "at": "q = (1/9, 1/9, 1/9)", "equivalent_wavevectors": 8, "frequency_cm-1": 13, "speed_km_per_s": 2.1, "lifetime_ps": 100, "percent_of_heat": 5.4}, {"branch": 2, "at": "q = (1/9, 1/9, 1/9)", "equivalent_wavevectors": 8, "frequency_cm-1": 13, "speed_km_per_s": 2.1, "lifetime_ps": 100, "percent_of_heat": 5.4}, {"branch": 3, "at": "q = (2/9, 0, 0)", "equivalent_wavevectors": 6, "frequency_cm-1": 30, "speed_km_per_s": 4.2, "lifetime_ps": 30, "percent_of_heat": 4.3}, {"branch": 2, "at": "q = (2/9, 2/9, 0)", "equivalent_wavevectors": 12, "frequency_cm-1": 23, "speed_km_per_s": 2.3, "lifetime_ps": 58, "percent_of_heat": 4.2}, {"branch": 2, "at": "q = (1/3, 1/9, 1/9)", "equivalent_wavevectors": 24, "frequency_cm-1": 26, "speed_km_per_s": 2.1, "lifetime_ps": 39, "percent_of_heat": 4.1}, {"branch": 1, "at": "q = (2/9, 0, 0)", "equivalent_wavevectors": 6, "frequency_cm-1": 16, "speed_km_per_s": 2.3, "lifetime_ps": 94, "percent_of_heat": 4.1}, {"branch": 2, "at": "q = (2/9, 0, 0)", "equivalent_wavevectors": 6, "frequency_cm-1": 16, "speed_km_per_s": 2.3, "lifetime_ps": 94, "percent_of_heat": 4.1}], "heat_capacity_weighted_anharmonic_linewidth_percent_of_frequency": 2.4, "cubic_forces_at_classical_thermal_displacements_percent_of_harmonic": 26, "four_phonon_percent_of_heat_carrying_phonons_scattering": 13, "tunnelling_percent_of_conductivity": 8}, "ground_state": {"method": "r²SCAN", "program": "dft", "energy_above_hull_meV_per_atom": 0, "magnetic_order": "ferrimagnetic"}, "notes_on_the_results": {"notes": ["The conductivity would be 14% higher without four-phonon scattering, and unchanged in the relaxation-time approximation.", "Our own correction for the longest sound waves, which phono3py's mesh samples poorly, gives 16% of the conductivity.", "The grains' walls are taken to scatter every phonon. The conductivity in grains includes 0.20 W/(m K) of tunnelling, which was calculated again with the walls' scattering added to the modes' widths.", "Tunnelling isn't calculated again for the mean values without four-phonon scattering and with one isotope of each element, but is held at 0.20 W/(m K).", "By the fitted force constants, the lowest optical mode at Γ is 79 cm⁻¹, with 63% of its kinetic energy on Ag and 30% on Se (18% on Se2 and 12% on Se1); and the lowest mode of the waves that double the cell, at L, is 45 cm⁻¹, moving the atoms mostly across the wavevector, with 58% of its kinetic energy on Se (36% on Se2 and 22% on Se1), 20% on Cr and 20% on Ag. A mode can be low because its atoms are heavy, so these shares needn't show which atom is held most loosely.", "A separate calculation of its harmonic spectrum, by frozen waves, found no imaginary mode at its own wavevectors."]}, "run_times": {"this_property": ["Drawing of randomly displaced supercells: 1 s on 4 vCPUs (AMD EPYC).", "r²SCAN single point, 60 runs (spin-polarised): from 49 s (42 atoms, 24 k-points) to 3.3 min (70 atoms, 30 k-points) on 16 vCPUs, summing to 2.0 h.", "phono3py and FourPhonon, phonon Boltzmann transport with three-phonon scattering and randomly sampled four-phonon processes, after a fit of force constants to given forces (14 atoms, 729 three-phonon q-points): 2.3 min on 16 vCPUs (AMD EPYC).", "Together these used 33 vCPU-hours."]}}